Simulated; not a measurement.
{"formula": "Rb2TlAcF8", "space_group": "P2/m", "property": "spin–orbit splittings at the band edges", "method": {"name": "r²SCAN with spin–orbit coupling", "program": "dft", "known_error": "In our tests on 11 semiconductors with no atom heavier than tellurium, r²SCAN's split-off energies were typically 5% under the measured ones (in Carrier and Wei, arXiv:cond-mat/0403409), while its gaps are usually too narrow, and its spin splittings have had only one test against measurement (Sakano et al., arXiv:1205.3005)."}, "notes": ["The bands, and so the gap, were made self-consistent with spin–orbit coupling, with no atom moved.", "The crystal has an inversion, which with time reversal keeps every level twofold, so no band's spins are split.", "Coordinates of k are in the reciprocal axes of the conventional cell.", "The remaining notes are on the crystal's structure and ground state.", "The gap of a halide in r²SCAN is typically 25 to 35% too narrow, by our tests."], "values": {"r²SCAN_gap_without_the_coupling_eV": 3.84, "r²SCAN_gap_with_the_coupling_eV": 3.84, "valence_top_at": "zone-boundary point k = (0.5, 0.5, −0.5)", "conduction_bottom_at": "Γ", "valence_spin_splitting_meV": 0, "valence_spin_splitting_coefficient_α_eV_Å": 0, "conduction_spin_splitting_meV": 0, "conduction_spin_splitting_coefficient_α_eV_Å": 0}, "structure": {"cell": {"a": 4.148, "b": 8.044, "c": 6.52, "beta": 93.17}, "sites": [["Rb", "2i", 0, 0.235, 0], ["Tl", "1g", 0.5, 0, 0.5], ["Ac", "1h", 0.5, 0.5, 0.5], ["F", "2m", 0.0591, 0, 0.3102], ["F", "2n", 0.0078, 0.5, 0.7163], ["F", "4o", 0.4659, 0.2314, 0.7016]], "relaxed_in": "r²SCAN", "starting_structure": "a calculated one from the Alexandria database"}, "ground_state": {"method": "r²SCAN", "program": "dft", "energy_above_hull_meV_per_atom": 69, "magnetic_order": "none"}, "notes_on_the_results": {"notes": ["Without the coupling, neither edge is a threefold level that lies clear of the other bands, so no split-off energy is given."]}, "run_times": {"this_property": ["r²SCAN+SOC single point with band energies (12 atoms, 54 k-points, with a search for the band edges over many further k-points): 1.8 min on 16 vCPUs (AMD EPYC)."]}}